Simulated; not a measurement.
{"formula": "Y3MgO", "space_group": "Pm-3m", "property": "core-level shift in X-ray photoemission", "of": {"line": "Mg 2p", "reference": "magnesium, in space group 194"}, "method": {"name": "r²SCAN without spin–orbit coupling, with a core electron lifted to the Fermi level on one atom in a supercell of 40 atoms, and the valence electrons relaxed (ΔSCF). Our own script subtracts the reference crystal's result", "program": "VASP 6.6.1", "known_error": "In our tests on 43 lines of metals it missed the measured shifts by 0.3 eV on average, and Pd's and Pt's in intermetallics were about 0.6 too high."}, "notes": ["A positive shift is a higher binding energy than the reference's. The initial-state part is from the level's depth in the ground state, and the screening part is positive where the hole is screened less well than in the reference. Satellites, vibrations and surfaces are left out.", "The level's depth is from the crystal's own cell, and the screening part from two runs of the supercell with the same settings, with the hole and without. There the hole's atom is a species of its own, and the others may have softer PAW files.", "The reference was calculated at its measured structure."], "structure": {"cell": {"a": 4.835}, "sites": [["Y", "3c", 0, 0.5, 0.5], ["Mg", "1a", 0, 0, 0], ["O", "1b", 0.5, 0.5, 0.5]], "relaxed_in": "r²SCAN", "starting_structure": "a calculated one from the Alexandria database"}, "values": {"binding_energy_from_the_fermi_level_eV": 48.31, "binding_energy_shift_eV": -1.19, "initial_state_part_eV": -1.49, "screening_part_eV": 0.29, "counted_from": "the Fermi level", "reference_counted_from": "the Fermi level"}, "ground_state": {"method": "r²SCAN", "program": "our DFT code", "energy_above_hull_meV_per_atom": 28, "magnetic_order": "none"}, "run_times": {"this_property": ["VASP, r²SCAN ground state with its core levels, 2 runs: 19 s (2 atoms, 5,733 k-points) and 27 s (5 atoms, 864 k-points) on 16 vCPUs (AMD EPYC).", "VASP, r²SCAN ΔSCF core-level binding energy from a ground state and a core-hole run, 2 runs: 2.1 min (36 atoms, 48 k-points) and 4.8 min (40 atoms, 32 k-points) on 16 vCPUs (AMD EPYC).", "Together these used 2.0 vCPU-hours.", "Its runs, timed or not, include those on its reference."]}}